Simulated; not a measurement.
{"material": "amorphous SiO₂ on InGaSb₂", "family": "amorphous insulators on silicon, germanium and other cubic channels", "design": {"channel": "InGaSb2", "host": "Si", "guest": null, "share": 0.2, "nitrogen": 0}, "what": "one periodic stack of amorphous SiO₂ and InGaSb₂(001), with two interfaces", "formula": "Ga24In24O138Sb40Si63", "method": "A stack is periodic, with two abrupt interfaces on InGaSb₂(001), and has no native oxide, interlayer, hydrogen or fixed charge. Both of the channel's faces end in Ga and In. The insulator has just enough extra anions to take the electrons of the faces' cut bonds. The channel is an unstrained, ordered cell of eight atoms, and not a random alloy. The insulator was melted and quenched between the faces by the learned potential PET-MAD, with every mass set to 25 u, under restraints that keep the channel whole, its back bonds free of anions, the anions apart and the film unpolarised. Then r²SCAN relaxed it for up to about eight steps at one k-point, with the channel's inner planes held, and lined up the two sides by the potentials at their atoms. The insulator's edges are medians over 6 cells of the glass alone, which PET-MAD quenched and r²SCAN relaxed. They are from PBE0 with 1/ε∞ of exact exchange, in one snapshot of PET-MAD's zero-point and 300 K vibrations. The channel's edges are HSE06's at r²SCAN's lattice, with the valence edge raised as spin–orbit coupling raises r²SCAN's. The code is our DFT code, but for the channel's lattice and spin–orbit shift and the glass's ε∞, which are VASP's.", "check_against_measurements": {"summary": "This method failed its check, against internal photoemission from one group on 12 channels and photoemission from seven groups on silicon. Between channels, a change in the insulator's conduction edge over the channel's valence edge was 0.68 eV off (root mean square), where 0.5 was allowed and predicting no change gives 0.70. A change of insulator was 0.69 eV off for electrons, against 0.64, and 0.87 for holes, against 0.92. Without silica, both were about twice as far off as predicting no change. Against internal photoemission, the conduction edges of insulators other than silica lay 0.5 eV too low on silicon, on average, and 0.5 eV too high on germanium. Barriers for holes were 0.7 eV too high on average, and Al₂O₃'s and HfO₂'s on silicon 0.9 to 2.3 eV too high. Nine of the alloy channels weren't compared, SiGe among them. The channel's gap, which the barrier for electrons subtracts, is unchecked, as are the density, the permittivity and the bonds.", "properties": {}}, "caveats": ["The potential feels no long-range field, and it sets where the ions near the interface end up, and so the interface's dipole. Melting eight pairs again in r²SCAN moved their mean barriers by up to 0.7 eV, and the standard errors leave that out.", "A stack has a gap if r²SCAN gives it over 0.3 eV at its one k-point. The others are averaged in, and the mean is unsound if they are the majority.", "By our own rule, a cell is partly crystallised if its cations' strongest Bragg peak is over half a perfect crystal's. Glassy ones have 0.15 to 0.4 of it, and some lie between.", "The hybrid's gaps of these glasses can miss those of real films by about 2 eV either way. Silica's is 9.9 eV against a measured 8.9 (Afanas'ev and Stesmans, 2000)."], "caution": "Some of these results are doubtful; see the notes after them.", "this_stack": {"electron_barrier_ev": 4.724, "hole_barrier_ev": 4.985, "r2scan_gap_at_one_k_point_ev": 0.848}, "mean_of_all_stacks": {"electron_barrier_ev": 4.478, "hole_barrier_ev": 5.232, "percent_with_a_gap": 80.0}, "partly_crystallised": false, "strongest_bragg_peak_of_the_cations": 0.16, "mean_atom_of_the_channel_faces": {"bonds_to_insulator_anions": 2.062, "bonds_to_insulator_cations": 0.125, "bonds_along_the_face": 0.0, "share_with_under_four_bonds": 0.125}, "largest_force_left_ev_angstrom": 0.104, "quench_ps": 13.8, "structure_from_learned_potential": {"lattice_angstrom": [[12.697, 0.0, 0.0], [0.0, 12.697, 0.0], [0.0, 0.0, 34.568]], "sites_fractional": [["Ga", 0.008, 0.9766, 0.4379], ["In", 0.2238, 0.2035, 0.4596], ["Ga", 0.9604, 0.4532, 0.4741], ["In", 0.2338, 0.6901, 0.4701], ["Ga", 0.51, 0.0289, 0.4517], ["In", 0.7227, 0.2197, 0.4429], ["Ga", 0.5261, 0.5359, 0.4679], ["In", 0.7246, 0.7418, 0.466], ["Sb", 0.1051, 0.367, 0.4228], ["Sb", 0.3767, 0.1298, 0.4074], ["Sb", 0.1312, 0.835, 0.4107], ["Sb", 0.3829, 0.6147, 0.4148], ["Sb", 0.6067, 0.3833, 0.4134], ["Sb", 0.8801, 0.1131, 0.4035], ["Sb", 0.6124, 0.8738, 0.4141], ["Sb", 0.8708, 0.6118, 0.4217], ["Ga", 0.0011, 0.2535, 0.3679], ["In", 0.2431, 0.9889, 0.3669], ["Ga", 0.9884, 0.7361, 0.3688], ["In", 0.2424, 0.49, 0.3708], ["Ga", 0.4999, 0.2549, 0.3659], ["In", 0.7389, 0.9877, 0.364], ["Ga", 0.495, 0.7462, 0.3688], ["In", 0.7488, 0.4994, 0.368], ["Sb", 0.1164, 0.125, 0.3214], ["Sb", 0.3836, 0.375, 0.3214], ["Sb", 0.1164, 0.625, 0.3214], ["Sb", 0.3836, 0.875, 0.3214], ["Sb", 0.6164, 0.125, 0.3214], ["Sb", 0.8836, 0.375, 0.3214], ["Sb", 0.6164, 0.625, 0.3214], ["Sb", 0.8836, 0.875, 0.3214], ["Ga", 0.0, 0.0, 0.2755], ["In", 0.25, 0.25, 0.2755], ["Ga", 0.0, 0.5, 0.2755], ["In", 0.25, 0.75, 0.2755], ["Ga", 0.5, 0.0, 0.2755], ["In", 0.75, 0.25, 0.2755], ["Ga", 0.5, 0.5, 0.2755], ["In", 0.75, 0.75, 0.2755], ["Sb", 0.1164, 0.375, 0.2296], ["Sb", 0.3836, 0.125, 0.2296], ["Sb", 0.1164, 0.875, 0.2296], ["Sb", 0.3836, 0.625, 0.2296], ["Sb", 0.6164, 0.375, 0.2296], ["Sb", 0.8836, 0.125, 0.2296], ["Sb", 0.6164, 0.875, 0.2296], ["Sb", 0.8836, 0.625, 0.2296], ["Ga", 0.0, 0.25, 0.1837], ["In", 0.25, 0.0, 0.1837], ["Ga", 0.0, 0.75, 0.1837], ["In", 0.25, 0.5, 0.1837], ["Ga", 0.5, 0.25, 0.1837], ["In", 0.75, 0.0, 0.1837], ["Ga", 0.5, 0.75, 0.1837], ["In", 0.75, 0.5, 0.1837], ["Sb", 0.1164, 0.125, 0.1377], ["Sb", 0.3836, 0.375, 0.1377], ["Sb", 0.1164, 0.625, 0.1377], ["Sb", 0.3836, 0.875, 0.1377], ["Sb", 0.6164, 0.125, 0.1377], ["Sb", 0.8836, 0.375, 0.1377], ["Sb", 0.6164, 0.625, 0.1377], ["Sb", 0.8836, 0.875, 0.1377], ["Ga", 0.9956, 0.0099, 0.0923], ["In", 0.2509, 0.2479, 0.0899], ["Ga", 0.9957, 0.5038, 0.0934], ["In", 0.257, 0.7416, 0.092], ["Ga", 0.4947, 0.0053, 0.0925], ["In", 0.7636, 0.236, 0.0908], ["Ga", 0.4978, 0.5022, 0.0953], ["In", 0.7443, 0.7544, 0.0921], ["Sb", 0.1085, 0.3749, 0.0468], ["Sb", 0.3888, 0.1481, 0.0372], ["Sb", 0.1126, 0.8773, 0.0529], ["Sb", 0.4086, 0.6318, 0.0493], ["Sb", 0.6366, 0.3883, 0.056], ["Sb", 0.9006, 0.1319, 0.0378], ["Sb", 0.5989, 0.8754, 0.0489], ["Sb", 0.8868, 0.6326, 0.0502], ["Ga", 0.0441, 0.2569, 0.9871], ["In", 0.2881, 0.9505, 0.0136], ["Ga", 0.0176, 0.7381, 0.0067], ["In", 0.2466, 0.5192, 0.0157], ["Ga", 0.5714, 0.3142, 0.9923], ["In", 0.7658, 0.9719, 0.0119], ["Ga", 0.4733, 0.797, 0.9916], ["In", 0.767, 0.5004, 0.0039], ["O", 0.9526, 0.1727, 0.5072], ["O", 0.9011, 0.1369, 0.7319], ["Si", 0.3807, 0.3309, 0.9272], ["O", 0.0045, 0.8688, 0.6338], ["O", 0.4023, 0.2592, 0.8892], ["O", 0.0178, 0.0127, 0.684], ["Si", 0.3369, 0.1008, 0.6182], ["O", 0.619, 0.9956, 0.7378], ["O", 0.3052, 0.2369, 0.713], ["O", 0.5992, 0.2561, 0.6152], ["Si", 0.5554, 0.3761, 0.6331], ["O", 0.4923, 0.5194, 0.8628], ["O", 0.6033, 0.1246, 0.4755], ["Si", 0.9068, 0.1593, 0.6018], ["O", 0.1164, 0.8249, 0.7784], ["O", 0.4992, 0.5685, 0.9335], ["O", 0.6363, 0.8044, 0.8708], ["O", 0.2839, 0.1474, 0.5097], ["O", 0.1372, 0.6235, 0.8739], ["O", 0.5727, 0.6853, 0.6484], ["Si", 0.8373, 0.0521, 0.9118], ["Si", 0.0104, 0.0755, 0.7241], ["Si", 0.0104, 0.8908, 0.7897], ["O", 0.5754, 0.4699, 0.5103], ["O", 0.6948, 0.1776, 0.6934], ["O", 0.7712, 0.4421, 0.778], ["O", 0.6757, 0.4035, 0.6533], ["Si", 0.0271, 0.0711, 0.501], ["O", 0.2615, 0.719, 0.738], ["O", 0.01, 0.3211, 0.9425], ["O", 0.8866, 0.4724, 0.9676], ["O", 0.0843, 0.2947, 0.7905], ["O", 0.4182, 0.1887, 0.8203], ["Si", 0.6954, 0.9248, 0.7638], ["O", 0.4124, 0.6144, 0.5284], ["O", 0.441, 0.9445, 0.9804], ["O", 0.687, 0.6378, 0.9096], ["Si", 0.7797, 0.4725, 0.6608], ["Si", 0.9689, 0.9106, 0.5913], ["O", 0.5277, 0.0597, 0.9247], ["O", 0.5382, 0.1837, 0.7448], ["Si", 0.344, 0.2912, 0.6713], ["Si", 0.8493, 0.5109, 0.7516], ["O", 0.3861, 0.4107, 0.5305], ["Si", 0.1604, 0.2083, 0.8122], ["Si", 0.089, 0.5358, 0.7366], ["Si", 0.7366, 0.0919, 0.662], ["Si", 0.8308, 0.1201, 0.7708], ["Si", 0.3956, 0.8951, 0.5174], ["O", 0.1157, 0.8304, 0.6999], ["O", 0.9587, 0.9696, 0.4883], ["O", 0.6354, 0.3556, 0.7324], ["Si", 0.0333, 0.5545, 0.8638], ["O", 0.4342, 0.5597, 0.7898], ["O", 0.2105, 0.5859, 0.6399], ["Si", 0.3451, 0.976, 0.6907], ["O", 0.283, 0.2797, 0.9521], ["Si", 0.7892, 0.8602, 0.6935], ["O", 0.8518, 0.6264, 0.7705], ["O", 0.2013, 0.7486, 0.9289], ["Si", 0.4686, 0.6115, 0.648], ["O", 0.1459, 0.6701, 0.9996], ["O", 0.7903, 0.8354, 0.983], ["O", 0.4549, 0.8296, 0.8381], ["Si", 0.8596, 0.2483, 0.5223], ["O", 0.7445, 0.7878, 0.6601], ["O", 0.4703, 0.7298, 0.7471], ["O", 0.1036, 0.1621, 0.7231], ["Si", 0.0146, 0.8859, 0.679], ["O", 0.7623, 0.5884, 0.6425], ["O", 0.9025, 0.1404, 0.8086], ["O", 0.0961, 0.0907, 0.4604], ["Si", 0.577, 0.8028, 0.8296], ["O", 0.0955, 0.4137, 0.6282], ["O", 0.477, 0.8189, 0.5433], ["O", 0.4597, 0.9856, 0.4971], ["O", 0.0643, 0.8669, 0.5651], ["Si", 0.1219, 0.7543, 0.5572], ["Si", 0.3739, 0.7364, 0.7159], ["O", 0.2766, 0.3996, 0.6669], ["O", 0.8163, 0.153, 0.9398], ["O", 0.3504, 0.0019, 0.845], ["O", 0.2558, 0.0911, 0.5834], ["O", 0.8554, 0.6395, 0.5548], ["Si", 0.4714, 0.4711, 0.8206], ["O", 0.1639, 0.4854, 0.77], ["O", 0.2508, 0.5347, 0.4914], ["O", 0.7345, 0.8327, 0.7351], ["O", 0.7213, 0.0188, 0.8949], ["O", 0.6219, 0.111, 0.5579], ["O", 0.9209, 0.086, 0.8797], ["O", 0.9806, 0.4696, 0.7588], ["O", 0.8344, 0.1457, 0.6396], ["O", 0.3783, 0.3874, 0.8252], ["O", 0.8259, 0.7888, 0.9066], ["Si", 0.7456, 0.2567, 0.9277], ["Si", 0.965, 0.5734, 0.5529], ["O", 0.9883, 0.2572, 0.6091], ["O", 0.1456, 0.1507, 0.9818], ["O", 0.9986, 0.5502, 0.5086], ["Si", 0.601, 0.6386, 0.9452], ["O", 0.7399, 0.2207, 0.5056], ["O", 0.88, 0.361, 0.5029], ["O", 0.6354, 0.8853, 0.8016], ["O", 0.3412, 0.641, 0.8869], ["Si", 0.2308, 0.7036, 0.8862], ["O", 0.1078, 0.4919, 0.6951], ["O", 0.2961, 0.5866, 0.9645], ["O", 0.392, 0.902, 0.9076], ["O", 0.302, 0.207, 0.6399], ["O", 0.1099, 0.0581, 0.5352], ["Si", 0.267, 0.1646, 0.9706], ["Si", 0.512, 0.0604, 0.7416], ["O", 0.5344, 0.4144, 0.5854], ["O", 0.6486, 0.5885, 0.9835], ["O", 0.4567, 0.1024, 0.6031], ["O", 0.5561, 0.7565, 0.953], ["O", 0.9788, 0.7791, 0.9589], ["Si", 0.2288, 0.1482, 0.7319], ["O", 0.0612, 0.4527, 0.8367], ["Si", 0.4461, 0.0668, 0.8243], ["O", 0.7834, 0.6948, 0.8407], ["O", 0.969, 0.6303, 0.8347], ["O", 0.6993, 0.7268, 0.5898], ["O", 0.3652, 0.8526, 0.6976], ["O", 0.751, 0.7933, 0.5192], ["Si", 0.9764, 0.0757, 0.8383], ["O", 0.3188, 0.9991, 0.6462], ["Si", 0.3606, 0.8829, 0.8623], ["O", 0.5783, 0.4159, 0.8045], ["O", 0.9166, 0.8043, 0.7939], ["O", 0.4673, 0.3102, 0.6637], ["O", 0.5005, 0.4918, 0.6487], ["O", 0.5837, 0.6902, 0.8082], ["Si", 0.4241, 0.9941, 0.9374], ["Si", 0.1771, 0.4714, 0.6559], ["O", 0.2588, 0.5372, 0.5696], ["O", 0.8231, 0.3464, 0.9098], ["O", 0.8393, 0.2149, 0.5667], ["Si", 0.6459, 0.4421, 0.766], ["Si", 0.2372, 0.0619, 0.539], ["Si", 0.6136, 0.0892, 0.8907], ["Si", 0.4174, 0.5458, 0.8996], ["O", 0.7763, 0.9838, 0.6826], ["O", 0.2883, 0.9425, 0.5342], ["O", 0.3755, 0.7892, 0.4879], ["O", 0.3972, 0.6436, 0.686], ["O", 0.0897, 0.1309, 0.8374], ["Si", 0.512, 0.3935, 0.5403], ["O", 0.1481, 0.7526, 0.5123], ["O", 0.8192, 0.4976, 0.707], ["Si", 0.468, 0.7195, 0.5134], ["Si", 0.9235, 0.4106, 0.9299], ["O", 0.7924, 0.9994, 0.7765], ["Si", 0.2417, 0.6996, 0.9692], ["O", 0.0128, 0.9858, 0.7581], ["O", 0.9574, 0.4607, 0.5762], ["O", 0.0502, 0.6539, 0.5714], ["O", 0.0017, 0.9523, 0.8305], ["O", 0.7342, 0.2014, 0.7678], ["O", 0.9506, 0.0403, 0.5908], ["Si", 0.6935, 0.6941, 0.6348], ["Si", 0.735, 0.7296, 0.8824], ["O", 0.6547, 0.2105, 0.898], ["O", 0.4552, 0.0209, 0.7809], ["Si", 0.1426, 0.763, 0.7384], ["O", 0.8899, 0.9624, 0.9383], ["Si", 0.2719, 0.6301, 0.6018], ["Si", 0.6522, 0.2298, 0.7327], ["O", 0.4502, 0.0398, 0.7021], ["O", 0.4781, 0.3342, 0.9557], ["O", 0.6965, 0.2988, 0.9678], ["Si", 0.3591, 0.2758, 0.8453], ["Si", 0.9781, 0.386, 0.6138], ["O", 0.9728, 0.4998, 0.8998], ["Si", 0.8793, 0.6906, 0.81], ["O", 0.0666, 0.6582, 0.7392], ["O", 0.3946, 0.6468, 0.6119], ["O", 0.9132, 0.8367, 0.7008], ["O", 0.5647, 0.6794, 0.4856], ["Si", 0.7947, 0.7524, 0.5598], ["Si", 0.5793, 0.1378, 0.6025], ["Si", 0.5243, 0.6369, 0.7718], ["O", 0.8633, 0.8478, 0.5793], ["O", 0.6086, 0.5583, 0.7504], ["O", 0.5396, 0.2741, 0.5254], ["O", 0.319, 0.0709, 0.9445], ["O", 0.2562, 0.0277, 0.7191], ["O", 0.2325, 0.1547, 0.7792], ["O", 0.5548, 0.0627, 0.8502], ["Si", 0.0746, 0.4187, 0.7932], ["O", 0.2331, 0.2633, 0.8444], ["O", 0.2254, 0.7401, 0.5855], ["Si", 0.6192, 0.1784, 0.5189], ["O", 0.3462, 0.4437, 0.9107], ["Si", 0.871, 0.8361, 0.9469], ["Si", 0.3209, 0.5204, 0.5294], ["O", 0.32, 0.7885, 0.9897], ["O", 0.2558, 0.8091, 0.8603], ["O", 0.8845, 0.4139, 0.6442], ["O", 0.6452, 0.061, 0.6315]]}, "structure_after_r2scan": {"lattice_angstrom": [[12.697, 0.0, 0.0], [0.0, 12.697, 0.0], [0.0, 0.0, 34.568]], "sites_fractional": [["Ga", 0.0077, 0.978, 0.4372], ["In", 0.2243, 0.2066, 0.4573], ["Ga", 0.9639, 0.4584, 0.473], ["In", 0.2323, 0.6866, 0.4677], ["Ga", 0.5118, 0.0298, 0.4527], ["In", 0.7255, 0.2209, 0.4424], ["Ga", 0.5267, 0.5331, 0.4676], ["In", 0.7228, 0.7416, 0.4642], ["Sb", 0.1052, 0.3686, 0.4221], ["Sb", 0.3787, 0.1294, 0.4076], ["Sb", 0.1291, 0.8347, 0.4108], ["Sb", 0.3851, 0.6134, 0.4143], ["Sb", 0.6076, 0.3835, 0.4134], ["Sb", 0.8808, 0.1146, 0.4028], ["Sb", 0.6106, 0.875, 0.414], ["Sb", 0.8717, 0.6129, 0.4221], ["Ga", 0.0029, 0.255, 0.3673], ["In", 0.2437, 0.9884, 0.3675], ["Ga", 0.9886, 0.7366, 0.3682], ["In", 0.2428, 0.4902, 0.3706], ["Ga", 0.4997, 0.2543, 0.3657], ["In", 0.7387, 0.9876, 0.3641], ["Ga", 0.4946, 0.7467, 0.3682], ["In", 0.7503, 0.5006, 0.368], ["Sb", 0.1164, 0.125, 0.3214], ["Sb", 0.3836, 0.375, 0.3214], ["Sb", 0.1164, 0.625, 0.3214], ["Sb", 0.3836, 0.875, 0.3214], ["Sb", 0.6164, 0.125, 0.3214], ["Sb", 0.8836, 0.375, 0.3214], ["Sb", 0.6164, 0.625, 0.3214], ["Sb", 0.8836, 0.875, 0.3214], ["Ga", 0.0, 0.0, 0.2755], ["In", 0.25, 0.25, 0.2755], ["Ga", 0.0, 0.5, 0.2755], ["In", 0.25, 0.75, 0.2755], ["Ga", 0.5, 0.0, 0.2755], ["In", 0.75, 0.25, 0.2755], ["Ga", 0.5, 0.5, 0.2755], ["In", 0.75, 0.75, 0.2755], ["Sb", 0.1164, 0.375, 0.2296], ["Sb", 0.3836, 0.125, 0.2296], ["Sb", 0.1164, 0.875, 0.2296], ["Sb", 0.3836, 0.625, 0.2296], ["Sb", 0.6164, 0.375, 0.2296], ["Sb", 0.8836, 0.125, 0.2296], ["Sb", 0.6164, 0.875, 0.2296], ["Sb", 0.8836, 0.625, 0.2296], ["Ga", 0.0, 0.25, 0.1837], ["In", 0.25, 0.0, 0.1837], ["Ga", 0.0, 0.75, 0.1837], ["In", 0.25, 0.5, 0.1837], ["Ga", 0.5, 0.25, 0.1837], ["In", 0.75, 0.0, 0.1837], ["Ga", 0.5, 0.75, 0.1837], ["In", 0.75, 0.5, 0.1837], ["Sb", 0.1164, 0.125, 0.1377], ["Sb", 0.3836, 0.375, 0.1377], ["Sb", 0.1164, 0.625, 0.1377], ["Sb", 0.3836, 0.875, 0.1377], ["Sb", 0.6164, 0.125, 0.1377], ["Sb", 0.8836, 0.375, 0.1377], ["Sb", 0.6164, 0.625, 0.1377], ["Sb", 0.8836, 0.875, 0.1377], ["Ga", 0.9959, 0.011, 0.0917], ["In", 0.2493, 0.2494, 0.0889], ["Ga", 0.9952, 0.5054, 0.0926], ["In", 0.2568, 0.7421, 0.0919], ["Ga", 0.4998, 0.0015, 0.093], ["In", 0.7621, 0.2377, 0.0896], ["Ga", 0.4981, 0.5018, 0.095], ["In", 0.7456, 0.753, 0.0914], ["Sb", 0.1096, 0.3803, 0.0448], ["Sb", 0.3906, 0.1522, 0.0361], ["Sb", 0.1158, 0.8812, 0.0517], ["Sb", 0.4113, 0.6343, 0.0482], ["Sb", 0.6376, 0.3928, 0.0532], ["Sb", 0.9022, 0.134, 0.0366], ["Sb", 0.6008, 0.8759, 0.0463], ["Sb", 0.891, 0.6368, 0.0478], ["Ga", 0.0444, 0.2606, 0.9858], ["In", 0.2913, 0.957, 0.0127], ["Ga", 0.0224, 0.7467, 0.0044], ["In", 0.2483, 0.5245, 0.0133], ["Ga", 0.5769, 0.3295, 0.9874], ["In", 0.7709, 0.9717, 0.0094], ["Ga", 0.4766, 0.8062, 0.9883], ["In", 0.7723, 0.5054, 0.0011], ["O", 0.95, 0.1741, 0.5033], ["O", 0.9076, 0.1411, 0.7326], ["Si", 0.3824, 0.337, 0.9243], ["O", 0.0024, 0.869, 0.6322], ["O", 0.3943, 0.2644, 0.8859], ["O", 0.018, 0.0126, 0.6828], ["Si", 0.3415, 0.1032, 0.6164], ["O", 0.6191, 0.9985, 0.7346], ["O", 0.3088, 0.2381, 0.7122], ["O", 0.6043, 0.2584, 0.6149], ["Si", 0.5582, 0.3775, 0.6326], ["O", 0.4961, 0.5243, 0.86], ["O", 0.6065, 0.1271, 0.4751], ["Si", 0.9118, 0.1616, 0.6001], ["O", 0.1255, 0.8277, 0.7758], ["O", 0.5057, 0.5732, 0.9306], ["O", 0.6418, 0.812, 0.8682], ["O", 0.2887, 0.1491, 0.5065], ["O", 0.1455, 0.6307, 0.8705], ["O", 0.5781, 0.6869, 0.6434], ["Si", 0.8344, 0.0586, 0.9113], ["Si", 0.0144, 0.0778, 0.7224], ["Si", 0.0198, 0.893, 0.7876], ["O", 0.5732, 0.472, 0.5114], ["O", 0.7041, 0.1802, 0.6927], ["O", 0.7755, 0.4472, 0.777], ["O", 0.6808, 0.407, 0.6513], ["Si", 0.0296, 0.0752, 0.4993], ["O", 0.2687, 0.7223, 0.7345], ["O", 0.0138, 0.3267, 0.9409], ["O", 0.89, 0.4825, 0.9632], ["O", 0.0759, 0.2946, 0.7885], ["O", 0.4134, 0.1975, 0.8164], ["Si", 0.6956, 0.9283, 0.7607], ["O", 0.4037, 0.6136, 0.52], ["O", 0.4461, 0.9531, 0.9773], ["O", 0.6924, 0.6457, 0.9073], ["Si", 0.7844, 0.4759, 0.6592], ["Si", 0.9754, 0.9137, 0.5893], ["O", 0.5302, 0.0729, 0.9219], ["O", 0.545, 0.1893, 0.7428], ["Si", 0.3476, 0.2922, 0.6705], ["Si", 0.8525, 0.5156, 0.75], ["O", 0.3832, 0.4101, 0.5285], ["Si", 0.1558, 0.211, 0.8102], ["Si", 0.0936, 0.5359, 0.7341], ["Si", 0.7431, 0.0941, 0.661], ["Si", 0.8347, 0.1208, 0.7706], ["Si", 0.3963, 0.8955, 0.5157], ["O", 0.1183, 0.8302, 0.6974], ["O", 0.9647, 0.9704, 0.4882], ["O", 0.6444, 0.3595, 0.7307], ["Si", 0.0425, 0.56, 0.8608], ["O", 0.4386, 0.5655, 0.7871], ["O", 0.2178, 0.5847, 0.6376], ["Si", 0.3488, 0.9816, 0.6887], ["O", 0.2888, 0.2906, 0.9521], ["Si", 0.7922, 0.8615, 0.692], ["O", 0.8555, 0.6311, 0.7687], ["O", 0.2074, 0.7552, 0.9265], ["Si", 0.4745, 0.613, 0.6447], ["O", 0.1491, 0.6761, 0.9965], ["O", 0.7953, 0.8255, 0.9846], ["O", 0.459, 0.8381, 0.8364], ["Si", 0.8618, 0.2519, 0.5207], ["O", 0.7477, 0.7912, 0.6579], ["O", 0.4777, 0.7324, 0.7435], ["O", 0.1069, 0.1649, 0.719], ["Si", 0.0158, 0.8859, 0.6774], ["O", 0.7689, 0.5919, 0.6406], ["O", 0.9003, 0.1337, 0.8103], ["O", 0.0975, 0.0935, 0.4585], ["Si", 0.5801, 0.8097, 0.8276], ["O", 0.1008, 0.415, 0.6254], ["O", 0.4698, 0.8127, 0.5421], ["O", 0.4687, 0.9859, 0.4991], ["O", 0.0756, 0.8725, 0.5648], ["Si", 0.1295, 0.7578, 0.5569], ["Si", 0.381, 0.7416, 0.7127], ["O", 0.2788, 0.3997, 0.6661], ["O", 0.8188, 0.1664, 0.9356], ["O", 0.3517, 0.0098, 0.8418], ["O", 0.2643, 0.0949, 0.5805], ["O", 0.8616, 0.6442, 0.5499], ["Si", 0.4734, 0.4761, 0.8181], ["O", 0.1685, 0.4785, 0.7657], ["O", 0.2424, 0.5264, 0.4876], ["O", 0.7335, 0.8342, 0.7327], ["O", 0.721, 0.0312, 0.8913], ["O", 0.6273, 0.115, 0.5574], ["O", 0.929, 0.0706, 0.8812], ["O", 0.9836, 0.4738, 0.7568], ["O", 0.8403, 0.1475, 0.6381], ["O", 0.3776, 0.3957, 0.8225], ["O", 0.8287, 0.7996, 0.9054], ["Si", 0.7502, 0.2708, 0.9231], ["Si", 0.9713, 0.5783, 0.551], ["O", 0.9913, 0.2612, 0.607], ["O", 0.1502, 0.1592, 0.9799], ["O", 0.0095, 0.5521, 0.5076], ["Si", 0.6059, 0.6448, 0.9429], ["O", 0.7396, 0.2301, 0.5052], ["O", 0.8851, 0.3651, 0.502], ["O", 0.6357, 0.8925, 0.799], ["O", 0.3487, 0.6494, 0.8845], ["Si", 0.2376, 0.711, 0.8839], ["O", 0.1085, 0.4957, 0.6919], ["O", 0.3011, 0.5934, 0.9621], ["O", 0.3953, 0.9146, 0.9051], ["O", 0.3065, 0.2087, 0.6386], ["O", 0.1129, 0.0693, 0.5337], ["Si", 0.2725, 0.1744, 0.9703], ["Si", 0.5147, 0.0673, 0.7389], ["O", 0.5277, 0.4124, 0.5854], ["O", 0.6525, 0.5935, 0.9811], ["O", 0.4623, 0.1041, 0.6026], ["O", 0.5594, 0.7624, 0.95], ["O", 0.9851, 0.7941, 0.9568], ["Si", 0.2303, 0.1501, 0.7302], ["O", 0.0711, 0.4592, 0.8334], ["Si", 0.4459, 0.0768, 0.8212], ["O", 0.7913, 0.7042, 0.839], ["O", 0.9753, 0.634, 0.832], ["O", 0.7092, 0.7302, 0.5873], ["O", 0.3738, 0.8596, 0.6961], ["O", 0.7526, 0.7977, 0.5164], ["Si", 0.9802, 0.0714, 0.8389], ["O", 0.3204, 0.0015, 0.6442], ["Si", 0.3641, 0.8924, 0.8602], ["O", 0.5791, 0.4183, 0.8019], ["O", 0.925, 0.8076, 0.7907], ["O", 0.4708, 0.3122, 0.6633], ["O", 0.5063, 0.4939, 0.649], ["O", 0.5869, 0.6969, 0.8062], ["Si", 0.4274, 0.0063, 0.9352], ["Si", 0.181, 0.4719, 0.6538], ["O", 0.2566, 0.5405, 0.5657], ["O", 0.8314, 0.3562, 0.9046], ["O", 0.8441, 0.2146, 0.5648], ["Si", 0.6506, 0.446, 0.7646], ["Si", 0.2408, 0.066, 0.5365], ["Si", 0.6143, 0.1031, 0.8876], ["Si", 0.4225, 0.552, 0.8972], ["O", 0.7827, 0.9858, 0.6814], ["O", 0.2875, 0.9453, 0.5304], ["O", 0.3795, 0.7961, 0.4832], ["O", 0.4019, 0.6529, 0.6811], ["O", 0.0893, 0.1348, 0.8375], ["Si", 0.5082, 0.3936, 0.54], ["O", 0.1588, 0.7531, 0.5123], ["O", 0.8225, 0.5013, 0.7054], ["Si", 0.4645, 0.72, 0.5094], ["Si", 0.9305, 0.4176, 0.9268], ["O", 0.7949, 0.0002, 0.7727], ["Si", 0.2464, 0.706, 0.967], ["O", 0.0208, 0.9901, 0.757], ["O", 0.9603, 0.4669, 0.5751], ["O", 0.0536, 0.6601, 0.5707], ["O", 0.0128, 0.951, 0.829], ["O", 0.7396, 0.2042, 0.7674], ["O", 0.9572, 0.0432, 0.5894], ["Si", 0.7001, 0.6971, 0.632], ["Si", 0.7403, 0.7381, 0.8805], ["O", 0.6577, 0.2239, 0.894], ["O", 0.4567, 0.0294, 0.7782], ["Si", 0.1493, 0.7644, 0.7359], ["O", 0.8687, 0.9714, 0.9432], ["Si", 0.277, 0.6285, 0.5991], ["Si", 0.6602, 0.2336, 0.7316], ["O", 0.4516, 0.0504, 0.6994], ["O", 0.4877, 0.334, 0.9487], ["O", 0.7031, 0.3188, 0.9627], ["Si", 0.3549, 0.2839, 0.842], ["Si", 0.982, 0.3899, 0.612], ["O", 0.9846, 0.5049, 0.897], ["Si", 0.8858, 0.6959, 0.8079], ["O", 0.0753, 0.6585, 0.7383], ["O", 0.4017, 0.638, 0.6071], ["O", 0.9156, 0.8361, 0.6998], ["O", 0.5652, 0.6786, 0.4839], ["Si", 0.8013, 0.7567, 0.5563], ["Si", 0.5845, 0.1403, 0.602], ["Si", 0.5298, 0.6418, 0.7698], ["O", 0.8723, 0.8521, 0.5743], ["O", 0.6148, 0.5627, 0.749], ["O", 0.5376, 0.2748, 0.5247], ["O", 0.3239, 0.0835, 0.9426], ["O", 0.2593, 0.0297, 0.7176], ["O", 0.2267, 0.1554, 0.7774], ["O", 0.5548, 0.077, 0.8471], ["Si", 0.077, 0.4192, 0.7905], ["O", 0.2289, 0.2741, 0.84], ["O", 0.2321, 0.7417, 0.5853], ["Si", 0.621, 0.1821, 0.5184], ["O", 0.3501, 0.4511, 0.9082], ["Si", 0.8702, 0.84, 0.9472], ["Si", 0.3149, 0.5176, 0.5252], ["O", 0.3241, 0.7955, 0.9877], ["O", 0.2607, 0.8168, 0.858], ["O", 0.8896, 0.4172, 0.6429], ["O", 0.6508, 0.0635, 0.6309]]}, "definitions": "The barrier for holes is the channel's valence edge less the insulator's, and that for electrons is the insulator's conduction edge less the channel's. By our own rule, the glass's valence edge passes over one filled level for every 20 anions, which in oxides usually puts it 0.2 to 0.7 eV under the highest, and with nitrogen can put it further. Its conduction edge passes over up to as many empty levels that are spread over fewer than ten atoms.", "notes_on_the_results": {"caveats": ["The channel has next to no gap in this calculation, and any that the real one has would lower the barrier for electrons."]}, "run_times": ["r²SCAN and HSE06 on the channel's crystal in our DFT code (8 atoms): 296 s on 16 vCPUs (Intel Xeon).", "melt, quench and vibrations of the glass with PET-MAD, 6 runs (117 atoms): 2,438 to 2,602 s each on 4 vCPUs (AMD EPYC).", "r²SCAN relaxation of the glass in our DFT code, 6 runs (117 atoms): 114 to 294 s each on 16 vCPUs (AMD EPYC, Intel Xeon).", "levels of the glass in our DFT code, once with HSE06 and twice with dielectric-dependent PBE0, 6 runs (117 atoms): 205 to 374 s each on 16 vCPUs (AMD EPYC, Intel Xeon).", "melt and quench of the insulator on the channel with PET-MAD, 10 runs (289 atoms): 1,551 to 2,124 s each on 16 vCPUs (AMD EPYC).", "r²SCAN relaxation of the stack in our DFT code, 10 runs (289 atoms): 316 to 804 s each on 16 vCPUs (AMD EPYC, Intel Xeon)."]}